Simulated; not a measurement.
{"fragment": "MoCl5", "formula": "MoCl5", "covered_by": "NH*, 6 in the cell, or 5.3 a nm²", "face": "Mo(110)", "about": "Part of a network of reactions for the thermal atomic layer deposition of Mo on itself. The slab was cut from the crystal at rev-vdW-DF2's lattice (a = 3.149 Å), and is 6.7 Å thick, with its lowest 50% of atoms held. In rev-vdW-DF2's tests of this slab with Cl, CO and an adatom, a finer k-mesh than the energies' moved an energy of adsorption by up to 0.03 eV (1.5%), a wider cell (where the site was the same) by 0.02 eV (0.8%), and more held layers by 0.02 eV (0.9%), where the percentages are of those energies' mean size. ", "method": "Plane-wave PAW DFT in our DFT code. rev-vdW-DF2 made the structures and vibrations, from starts that learned potentials proposed, and r²SCAN+rVV10, optB88-vdW and RPBE are single points on those structures. optB88-vdW is close kin to rev-vdW-DF2, so their agreement shows little. RPBE has no dispersion, so it binds large fragments too weakly, to the slab and to each other. A star marks what is adsorbed. Energies are electronic, with no zero-point energy unless they say so. PET-MAD ran with D3 dispersion. The slab is Mo64, with its lowest 32 atoms held, in a cell of 1.12 nm² by 25 Å, with a dipole correction. Its k-mesh is 2×2 shifted for structures and 3×3 for energies, which are extrapolated from a Gaussian smearing of 0.2 eV. Each energy had a search for lower electronic states. rev-vdW-DF2's also tested for a magnet, and the other methods have spin only where it found one. In a bond or a structure the slab's atoms are marked (s) and the layer's (l), and z is from the slab's highest atom under the layer alone. Atoms count as bonded within 1.22 times the sum of their covalent radii plus 0.1 Å, and hollows of different stacking aren't told apart. Wavenumbers are with the slab held still, so by the reduced mass the stretch of a bond to one of its atoms is too low, by up to about half where that atom is much the lighter. The layer is held still too, so the stretch of a heavy atom's bond to one of its light atoms can be several times too low. The layer's copies are spectators, and whatever the equation names is added to them. Every structure has that same count, which stay whole on the slab but are arranged anew, and its energy is taken against the layer alone, as its own search arranged it, which needn't be the lowest way. What is added can squeeze the spectators into the rest of a small cell, which can cost more than on a wide face at this coverage. Only a metal atom that is added, bare or in a complex, may bond to spectators, and not if one of its ligands is their like. Any other bond to one counts as another species, and so as another step. Whether such a layer would form, or last at a process's temperature, isn't tested here.", "the_layer_alone_in_rev-vdW-DF2": {"copies_by_their_bonds": {"N to 3 Mo": 4, "N to 4 Mo": 2}}, "known_errors": ["Against 9 binding energies of H, O and small molecules on Ru, Rh and Ir, derived from measurements, the mean absolute error was 0.33 eV (29% of the mean size) in rev-vdW-DF2, 0.49 (43%) in r²SCAN+rVV10, 0.33 (29%) in optB88-vdW and 0.29 (25%) in RPBE. In rev-vdW-DF2, all of them were too strong. RPBE's error is mostly that of NH₃ and two alkanes, which it binds too weakly or not at all. In rev-vdW-DF2, 7 differences between them of over 0.2 eV (0.61 on average) were 25% off, and 100% had the right sign. So rev-vdW-DF2 missed our pass mark (0.2 eV and 25%, with differences under 50% off and 85% right in sign). Trends between faces are barely tested. No measured case had a halogen, a precursor or a large ligand, or was on Mo or a compound.", "In all 26 whole reactions that were checked against tabulated enthalpies (of metal halides, carbonyls and RuO₄), all four methods put the way from the gaseous precursor to the film too far uphill, by a mean 1.6 to 1.9 eV a molecule (47% to 57% of the mean size). Their spread doesn't show this error, and how it's shared among the steps is unknown.", "That check is of clean faces. Among spectators only two values were checked, water's binding among O on Ru and CO's barrier to burning among O on Rh (with 0.44 of a layer, against the measured 0.5), and the mean absolute error was 0.18 eV (20% of the mean size) in rev-vdW-DF2, 0.33 (37%) in r²SCAN+rVV10, 0.18 (21%) in optB88-vdW and 0.27 (30%) in RPBE. These are too few for a pass.", "A lower arrangement may exist. A fragment that is no step's reactant has seldom had such a start.", "Of 161 random states and tops on covered faces, a search twice as long from another seed found one lower by over 0.1 eV for 29 (18%), by 1.12 eV at most, and only a higher one for 25. It found one for 1 of the 2 that had none.", "In 14 random cases with no spin in the narrower cells, VASP's r²SCAN+rVV10 gave the saddles' heights over their two ends within 0.008 eV of this program's on average (1.0% of their mean size), and 0.04 eV at worst."], "search": "The learned potential PET-MAD relaxed 56 starts, and then 32 changes to the lowest. The starts brought the free molecule down onto the layer or into a hole in it, or took its poses from the clean face, so a lower form may lie behind a barrier. Some were set aside, as it broke up (8 starts). Another learned potential relaxed the lowest again. DFT relaxed 5 of the proposed structures.", "reaction": "MoCl5(g) → MoCl5*", "its_energy_eV": {"covered": {"rev-vdW-DF2": -6.0, "r²SCAN+rVV10": -6.4, "optB88-vdW": -5.87, "RPBE": -3.67, "range": "2.73 eV, 50% of their mean size (0.53 eV without RPBE)", "signs": "agree"}, "clean": {"rev-vdW-DF2": -6.33, "r²SCAN+rVV10": -6.95, "optB88-vdW": -6.17, "RPBE": -4.09}}, "rise_from_the_clean_face_eV": {"rev-vdW-DF2": 0.33, "r²SCAN+rVV10": 0.55, "optB88-vdW": 0.31, "RPBE": 0.42, "range": "0.24 eV, 60% of their mean size (0.24 eV without RPBE)", "signs": "agree"}, "in_rev-vdW-DF2": {"bonded": "Mo to 4 Mo; Cl to 3 Mo; Cl to 2 Mo (×2); Cl to 1 Mo", "bonded_on_the_clean_face": "Mo to 4 Mo; Cl to 3 Mo (×4)", "bonds_to_the_slab_Å": {"Mo1–Mo(s)": [2.7, 2.72, 2.74, 3.25], "Cl2–Mo(s)": [2.49, 2.67, 2.7], "Cl3–Mo(s)": [2.51, 2.67], "Cl4–Mo(s)": [2.51, 2.68], "Cl5–Mo(s)": [2.48]}, "own_bonds_Å": {"Mo1–Cl2": 2.86, "Mo1–Cl3": 2.55, "Mo1–Cl4": 2.55, "Mo1–Cl5": 2.46, "Mo1–Cl6": 2.38}, "bader_charge_e": -1.87, "bader_charges_e": {"Mo1": 0.98, "Cl2": -0.57, "Cl3": -0.57, "Cl4": -0.57, "Cl5": -0.56, "Cl6": -0.58}, "work_function_eV": {"the_layer_alone": 3.47, "with_it": 4.79}, "wavenumbers_cm-1": "48 60 67 77 101 111 120 134 139 153 179 186 214 234 238 249 259 325", "to_the_nearest_spectators_Å": ["Cl5–N(l) 3.35", "Cl3–N(l) 3.43", "Cl4–N(l) 3.44"], "structure_Å": "Mo1 0.00 0.00 2.01; Cl2 -2.39 1.58 1.99; Cl3 1.13 2.29 2.07; Cl4 -1.70 -1.90 2.09; Cl5 2.00 -1.35 2.49; Cl6 -0.34 0.24 4.35; Mo(s) 2.10 -1.47 0.02; Mo(s) 1.36 1.06 -0.10; Mo(s) -0.49 -1.67 -0.10; Mo(s) -1.35 0.88 -0.16; Mo(s) -4.07 0.92 -0.02; Mo(s) -2.38 3.30 -0.05; Mo(s) 0.34 3.64 -0.09; Mo(s) -3.18 -1.64 -0.13; N(l) 4.55 -3.15 1.29; N(l) 4.42 2.68 1.23; N(l) -0.97 -5.14 1.21"}, "doubts": ["Some of these results are doubtful; see the notes after them."], "notes_on_the_results": {"doubts": ["In rev-vdW-DF2 1 of 5 starts of MoCl5* didn't stay as they were. The lowest of those became MoCl4* + Cl*, 0.27 eV above the given state, which may be short-lived.", "On PET-MAD 8 of 56 starts of MoCl5* broke up, so it may split where it reaches the slab, as most of those starts put it in a ready hole in the layer. Its state is only the lowest that stayed whole.", "In rev-vdW-DF2 2 of 4 starts of MoCl5* on the clean face didn't stay as they were. The lowest of those became MoCl* + 4 Cl*, 1.61 eV below the given state, which may be short-lived.", "On PET-MAD 62 of 64 starts of MoCl5* on the clean face broke up, so it may split as it lands. Its state is only the lowest that stayed whole."]}, "run_times": ["a search for a fragment's layers with the learned potential PET-MAD (100 atoms): 1,037 s on 16 vCPUs (AMD EPYC).", "anneals by molecular dynamics, and relaxations with a learned potential, and not DFT (76 atoms): 99 s on one shared H100.", "relaxations with a learned potential, and not DFT, 2 runs (76 to 82 atoms): 1 to 2 s each on one shared H100.", "rev-vdW-DF2 relaxation of a slab in our DFT code, 10 runs (76 to 82 atoms): 44 to 162 s each on 16 vCPUs (AMD EPYC, Intel Xeon).", "rev-vdW-DF2 single point on a slab in our DFT code, with a search for lower electronic states, 7 runs (76 to 82 atoms): 26 to 342 s each on 16 vCPUs (AMD EPYC).", "a search for a fragment's poses with the learned potential PET-MAD (70 atoms): 334 s on 16 vCPUs (AMD EPYC).", "a search for a fragment's poses among spectators with the learned potential PET-MAD, 2 runs (82 atoms): 418 to 471 s each on 16 vCPUs (AMD EPYC).", "r²SCAN+rVV10 single point on a slab in our DFT code, with a search for lower electronic states, 4 runs (76 to 82 atoms): 130 to 329 s each on 16 vCPUs (AMD EPYC).", "optB88-vdW single point on a slab in our DFT code, with a search for lower electronic states, 4 runs (76 to 82 atoms): 47 to 246 s each on 16 vCPUs (AMD EPYC).", "RPBE single point on a slab in our DFT code, with a search for lower electronic states, 4 runs (76 to 82 atoms): 33 to 199 s each on 16 vCPUs (AMD EPYC).", "rev-vdW-DF2 force constants of an adsorbate by finite differences in our DFT code (82 atoms): 453 s on 16 vCPUs (AMD EPYC).", "rev-vdW-DF2 relaxation with a molecule's height held in our DFT code, with the learned potential PET-MAD choosing the steps (82 atoms): 342 s on 16 vCPUs (AMD EPYC)."]}